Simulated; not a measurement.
{"formula": "Ge2S3", "space_group": "Pnma", "property": "point defect", "of": {"defect": "F on S's site", "site": ["S", "4c", 0.025, 0.25, 0.3962]}, "method": {"name": "r²SCAN+rVV10 supercell at one k-point, searched from several starting structures in PBEsol, corrected for its size, and set against HSE06's band edges", "program": "VASP 6.6.1, with our DFT code for the band edges and the permittivity, and pydefect 0.10.1 for the correction"}, "notes": ["Charges from +1 to −1 were calculated, in a supercell of 80 atoms whose images lie 11.2 Å apart. There, at one mean-value k-point, away from Γ, VASP relaxed 13 defect structures with PBEsol, and then, with r²SCAN+rVV10, the best at each charge that the defect held. A relaxation stops, often at its first step in the second functional, once it is predicted to gain under 4 meV more in the first or 8 meV in the second, and that gain is counted. One that runs out of steps may have up to 50 meV left. The size correction (after Kumagai and Oba) uses a static permittivity of 13 to 21 by axis. Of three sites it is on the one that is lowest at a charge of +1, by 0.12 and 0.28 eV in PBEsol. Its other charges were started only there, and on another site its levels may differ.", "Only the nearest neighbours are listed, so longer bonds may be left out."], "caution": "Some of these results are doubtful; see the notes after them.", "values": {"host_band_gap_eV": 0.99, "stable_charges": [1, 0], "further_charges_may_be_stable": true, "transition_levels": [{"charges": "+1/0", "above_valence_band_eV": null, "below_conduction_band_eV": null}], "formation_energy_with_fermi_level_at_valence_band_top_eV": {"+1": -0.21, "0": null, "-1": 1.79}, "formation_energy_with_fermi_level_in_mid_gap_eV": 0.28, "growth_for_these_energies": {"favours_the_defect": "most", "chemical_potentials_from_elements_at_0_K_eV": {"F": -3.33, "S": -0.6}, "in_equilibrium_with": ["the phases into which the crystal would decompose, in its place", "elemental Ge", "solid GeS₂ from the Materials Project", "solid Ge₃F₈ from the Materials Project"]}}, "structure": {"cell": {"a": 8.741, "b": 3.472, "c": 13.639}, "sites": [["Ge", "4c", 0.0546, 0.25, 0.1631], ["Ge", "4c", 0.1523, 0.25, 0.5518], ["S", "4c", 0.025, 0.25, 0.3962], ["S", "4c", 0.1759, 0.25, -0.0011], ["S", "4c", 0.2664, 0.25, 0.709]], "relaxed_in": "r²SCAN+rVV10", "starting_structure": "a guess, made by putting other elements into another crystal's structure, and relaxing or resizing it with learned potentials"}, "ground_state": {"method": "r²SCAN+rVV10", "program": "our DFT code", "energy_above_hull_meV_per_atom": 83, "magnetic_order": "none"}, "notes_on_the_results": {"notes": ["Aligned by the mean electrostatic potential, HSE06's valence-band top lies 0.24 eV below r²SCAN+rVV10's, and its conduction-band bottom 0.23 eV above r²SCAN+rVV10's, whose gap is 0.52 eV with the supercell's settings. Unless it is said below, a deep level stays put while those edges move, so its depth changes by that edge's shift.", "The level (+1/0) isn't settled: at a charge of 0, not every starting structure settled in the search for a distortion that traps its electron. It isn't known whether the defect can turn negative.", "At a charge of +1, it has 2 Ge at 1.94 to 2.45 Å, where S had 3 Ge at 2.40 to 2.43 Å (of which 1 Ge is now 2.76 Å away), and lies 0.5 Å off the site.", "At a charge of −1 it or the atoms near it can rearrange, but the best such structure that was found misses being stable by 0.06 eV where it comes nearest: it has 2 Ge at 1.91 to 2.59 Å, where S had 3 Ge at 2.40 to 2.43 Å (of which 1 Ge is now 2.75 Å away), and lies 0.5 Å off the site.", "These energies put the crystal 83 meV per atom above its competing phases of other formulas, so it is taken as level with them, which narrows the chemical potentials' range or fixes them.", "At a charge of −1 the extra electrons spread widely from each of the search's usual starting structures that settled in PBEsol, whose conduction band lies too low. So four distorted starting structures were relaxed again at a k-point where that band lies 0.21 eV higher. None gave a settled structure with those electrons localised in the gap. A DX centre isn't ruled out.", "These further numbers aren't settled. A state at a charge of 0 isn't counted, since a carrier might trap itself more deeply. If it is counted, then by r²SCAN+rVV10's own states, at +1, 0 and −1, (+1/0) lies 0.07 eV below the conduction-band bottom. A carrier in a wide orbital is counted from its band edge there, and moves with it from r²SCAN to HSE06. The energy of so spread an electron depends on the cell. At its one k-point, the perfect crystal's lowest empty level lies 0.08 eV above the conduction-band bottom.", "These numbers aren't settled, and are only for information. With the Fermi level at the valence-band top, the formation energy came out at 0.74 eV or less at a charge of 0. A bound isn't a run's energy, but that of the next charge with a weakly bound carrier added.", "F₂ is taken as no richer than at 1000 K and 1 bar, and all else is at 0 K. With the Fermi level less than 0.21 eV above the valence-band top its energy is below zero, so it would form until it had pushed the Fermi level back. No growth is in equilibrium with so unstable a crystal. Its own atoms' chemical potentials are on average 0.08 eV higher than those that are used, and one element's may be many times that, which would shift the formation energies, but not the levels.", "The remaining notes are on the crystal's structure and ground state.", "At its size, the gap in r²SCAN+rVV10 is typically 20 to 40% too narrow, by our tests, and can be under half the real one."], "on_the_method": {"known_error": "Twenty donors' levels were 0.15 eV from measured ones on average, but the seven deeper than 0.1 eV were 0.4 off and the worst 1.4; formation energies were 0.5 eV off for Schottky and Frenkel pairs, nearly all in halides, and a like calculation of neutral oxygen vacancies was 0.8 eV off."}}, "run_times": {"this_property": ["Our DFT code, r²SCAN single point, 2 runs (20 atoms): 10 s (20 k-points) and 21 s (96 k-points) on 4 vCPUs.", "Our DFT code, r²SCAN single point with band energies, 2 runs (20 atoms, 60 k-points): 8 s (bands at 26 k-points) and 14 s (bands at 85 k-points) on 16 vCPUs (AMD EPYC).", "Our DFT code, r²SCAN single point with band energies (20 atoms, 60 k-points, bands at 7 k-points): 15 s on 4 vCPUs (AMD EPYC).", "Our DFT code, HSE06 single point with band energies (20 atoms, 32 k-points, bands at 5 k-points): 3.5 min on 32 vCPUs (AMD EPYC).", "Our DFT code, r²SCAN single point with band energies (20 atoms, 72 k-points, bands at 4 k-points): 23 s on 4 vCPUs (Intel Xeon).", "Our DFT code, r²SCAN DFPT Γ-point phonons, permittivity and Born charges with their ground state (20 atoms, 96 k-points, further k-points of its own for the field's response): 1.8 min on 16 vCPUs (AMD EPYC).", "pydefect, finite-size charge corrections, 12 runs: 2 to 3 s each on 4 vCPUs (AMD EPYC), summing to 26 s.", "Its runs, timed or not, include those on the perfect crystal, and any on an element, but not those behind its hull of competing phases."]}}